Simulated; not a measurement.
{"formula": "In2AsP", "space_group": "P-4m2", "property": "point defect", "of": {"defect": "As on P's site"}, "method": {"name": "DD-RSH-CAM supercell at one k-point, with the atoms held where r²SCAN+rVV10 left them after a search in PBEsol, and corrected for its size", "program": "VASP 6.6.1, with our DFT code for the band gap and the permittivities, and pydefect 0.10.1 for the correction", "known_error": "This sort of defect wasn't checked systematically, but donors' levels deeper than 0.1 eV were 0.4 eV from measured ones on average, and anion vacancies' 0.2 eV."}, "notes": ["Charges from +2 to −2 were calculated, in a supercell of 48 atoms whose images lie 11.2 Å apart. There, at one mean-value k-point, away from Γ, VASP relaxed 14 defect structures with PBEsol, and then, with r²SCAN+rVV10, the best at each charge that the defect held. A relaxation stops, often at its first step in the second functional, once it is predicted to gain under 4 meV more in the first or 8 meV in the second, and that gain is counted. One that runs out of steps may have up to 50 meV left. The size correction (after Kumagai and Oba) uses a static permittivity of 13.9 to 14.0 by axis.", "An electron that might trap itself beside it wasn't sought. Only the nearest neighbours are listed, so longer bonds may be left out."], "caution": "Some of these results are doubtful; see the notes after them.", "values": {"host_band_gap_eV": 0.93, "stable_charges": [0], "transition_levels": []}, "structure": {"cell": {"a": 4.231, "c": 5.98}, "sites": [["In", "2g", 0, 0.5, 0.2578], ["As", "1a", 0, 0, 0], ["P", "1c", 0.5, 0.5, 0.5]], "relaxed_in": "r²SCAN+rVV10", "starting_structure": "a calculated one from the Materials Project"}, "ground_state": {"method": "r²SCAN+rVV10", "program": "our DFT code", "energy_above_hull_meV_per_atom": 5, "magnetic_order": "none"}, "notes_on_the_results": {"notes": ["VASP then ran DD-RSH-CAM on one of the defect's structures and on the perfect cell, with the atoms held. Those are the states that were stable in r²SCAN or might become so, and the hybrid hasn't tested any other charge. The valence-band top is the perfect cell's highest level, moved by r²SCAN's step from its k-point to the true top, and the gap of 0.9 eV is DD-RSH-CAM's by our DFT code. DD-RSH-CAM's share of exact exchange falls from 100% at short range to 9% at long range, which is the inverse of the crystal's electronic permittivity, and is half way between at 0.4 Å.", "The defect is neutral at every Fermi level, with no level found in the gap. No positive state was found to be stable in the gap. No negative state was found to be stable in the gap.", "Counting from the valence-band top, the study from r²SCAN+rVV10's energies, in HSE06's gap of 0.9 eV, has no level in the gap.", "At a charge of 0, it has 4 In at 2.62 Å, where P had 4 In at 2.56 Å.", "Another form of this crystal is 3 meV per atom lower, so this one may be unstable to a distortion that this supercell can't hold.", "The remaining notes are on the crystal's structure and ground state.", "At its size, the gap in r²SCAN+rVV10 is typically 20 to 40% too narrow, by our tests, and can be under half the real one."]}, "run_times": {"this_property": ["Our DFT code, r²SCAN DFPT permittivity and Born charges with their ground state (4 atoms, 392 k-points, further k-points of its own for the field's response): 71 s on 4 vCPUs (AMD EPYC).", "Our DFT code, RPA@r²SCAN dielectric matrix at one q-point with its ground state (4 atoms, 4 k-points, 961 empty bands, 150 eV screening cutoff): 8 s on 16 vCPUs (AMD EPYC).", "Our DFT code, DD-RSH-CAM single point (4 atoms, 245 k-points): 38 s on 16 vCPUs (AMD EPYC).", "Our DFT code, r²SCAN single point, 2 runs (4 atoms): 4 s (96 k-points) and 6 s (392 k-points) on 4 vCPUs (AMD EPYC).", "Our DFT code, r²SCAN single point with band energies, 3 runs (4 atoms): from 6 s (216 k-points, bands at 3 k-points) to 10 s (216 k-points, bands at 123 k-points) on 4 vCPUs (AMD EPYC), summing to 22 s.", "Our DFT code, HSE06 single point (4 atoms, 245 k-points): 21 s on 16 vCPUs (AMD EPYC).", "Our DFT code, r²SCAN DFPT Γ-point phonons, permittivity and Born charges with their ground state (4 atoms, 392 k-points, further k-points of its own for the field's response): 32 s on 16 vCPUs (AMD EPYC).", "pydefect, finite-size charge corrections, 14 runs: 2 to 3 s each on 4 vCPUs (AMD EPYC), summing to 29 s.", "Its runs, timed or not, include those on the perfect crystal, and the semilocal search for the defect's structures."]}}